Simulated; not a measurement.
{"formula": "VFeNi6", "space_group": "P4/mmm", "property": "magnetic ground state among collinear orders", "method": {"name": "r²SCAN", "program": "dft", "known_error": "On metals of V to Ni other than oxides and halides in our tests, it told rightly whether a magnet has a net moment or is an antiferromagnet in 82 of 96, made strong magnets' net moments 14% too large on average, and gave moments to 13 of 22 that have no magnetic order. Its competing phases and elements may have used any of our builds. Put on one zero, their energies agreed within 0.13 meV per atom in nine of ten, but about one magnetic run in fifty ended in another state."}, "notes": ["The moments are spins alone, and a site's is that within a sphere whose radius is about 0.4 of its atom's shortest bond.", "A label such as Ni2 counts that element's sites, in the structure's order.", "r²SCAN puts the magnetic metals Cr, Fe and Co too low in energy beside many of their compounds, so one that has been made can seem unstable, most of all where that element is among its competing phases.", "Plain r²SCAN's moments in the antiferromagnetic metals that we tested were about right where the measured ones are large, but 1 to 2 μB too high where those are about 2 μB or less. Plain r²SCAN also gives moments, small or large, to many metals that have no magnetic order."], "caution": "Some of these results are doubtful; see the notes after them.", "structure": {"cell": {"a": 3.515, "c": 7.029}, "sites": [["V", "1a", 0, 0, 0], ["Fe", "1b", 0, 0, 0.5], ["Ni", "1c", 0.5, 0.5, 0], ["Ni", "1d", 0.5, 0.5, 0.5], ["Ni", "4i", 0, 0.5, 0.2475]], "relaxed_in": "r²SCAN", "starting_structure": "a calculated one from the Alexandria database"}, "values": {"magnetic_order": "antiferromagnetic", "kind_of_order_is_decided_in_this_method": true, "net_moment_μB_per_formula_unit": 0.0, "site_moments_μB": {"Fe": [3.29, -3.29], "Ni2": [0.65, -0.65], "Ni3": [0.41, -0.41]}, "list_of_orders": [{"order": "the ground state's order (spins opposed in none of the Fe–Fe pairs at 3.51 Å, none at 4.96 Å, none at 7.02 Å and all at 7.05 Å)", "energy_meV_per_magnetic_atom": -9.9}, {"order": "spins opposed in none of the Fe–Fe pairs at 3.51 Å, none at 4.96 Å, none at 7.02 Å and half at 7.05 Å", "energy_meV_per_magnetic_atom": -6.1}, {"order": "parallel spins", "energy_meV_per_magnetic_atom": 0}, {"order": "spins opposed in half of the Fe–Fe pairs at 3.51 Å, half at 4.96 Å, all at 7.02 Å and all at 7.05 Å", "energy_meV_per_magnetic_atom": 41}, {"order": "spins opposed in all of the Fe–Fe pairs at 3.51 Å, none at 4.96 Å, none at 7.02 Å and none at 7.05 Å", "energy_meV_per_magnetic_atom": 103}]}, "ground_state": {"method": "r²SCAN", "program": "dft", "energy_above_hull_meV_per_atom": 29}, "notes_on_the_results": {"notes": ["By their coarse meshes of k-points, the list's energies can be several meV off.", "Spins are parallel out to 5.56 Å, and opposed in 1/3 of the Fe–Fe pairs at 7.03 Å and in 1/3 of the Ni2–Ni2 pairs at 7.03 Å. That leaves out the Ni atoms with smaller moments. The spins form alternating (001) layers, 7.0 Å apart.", "This is the lowest state found from ten collinear starts. The list's distances and energies, per magnetic atom, are from rougher runs with fewer k-points, on the structure relaxed from parallel spins. With the two compared states relaxed and with the full k-points, this state lies 10.4 meV per magnetic atom below parallel spins. The list leaves out further states, from +58 up. The atoms that count as magnetic here are all of the Fe and 1/6 of the Ni."]}}